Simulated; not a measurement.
{"formula": "Cr2MnNi9", "space_group": "P4/mmm", "property": "optical response and colour of a metal", "method": {"name": "r²SCAN", "program": "dft", "known_error": "In our tests on 21 metals, its reflectance near 633 nm missed the measured one by 4 percentage points in the median, but by 19 to 28 in copper, TiN and AuAl₂, and in an earlier test by 38 in VN."}, "notes": ["The spectrum is that of independent particles, without local fields or spin–orbit coupling. The free electrons' damping isn't calculated, but taken as 0.1 eV. The transitions between bands are smeared by 0.1 eV, and their lifetimes, which would smooth peaks and dips, are left out.", "A reflectance is a flat surface's at normal incidence, and the colour is that of its mirror reflection in daylight. They and ε are means over polarisations. The film is free-standing and has that mean ε, and the sunlight is AM1.5G. The sphere is far smaller than the wavelength, and a value for a range is a mean over photon energy. The dip is the lowest clear local minimum from 390 to 750 nm, and its place is only rough.", "These are the figures of the magnetic order that is given, and can change much with that order. The plasma energy and colour can be far off if the moments are false.", "The lowest plasmon is taken as the first energy at which ε₁ rises through zero with an ε₂ under 2, or under 5 if that zero is sharp. The strongest peak of energy loss can lie far higher. Over 8 eV ε₁ often grazes zero, so the plasmon can be many eV wide, and another zero could have counted. Its energy hasn't been tested against measurement.", "The remaining notes are on the crystal's structure and ground state.", "r²SCAN puts the magnetic metals Cr, Fe and Co too low in energy beside many of their compounds, so one that has been made can seem unstable, most of all where that element is among its competing phases.", "r²SCAN can give a metal moments that are too large, or that the real one lacks, and can choose the wrong order."], "structure": {"cell": {"a": 3.533, "c": 10.624}, "sites": [["Cr", "2g", 0, 0, 0.3335], ["Mn", "1a", 0, 0, 0], ["Ni", "1c", 0.5, 0.5, 0], ["Ni", "2e", 0, 0.5, 0.5], ["Ni", "2h", 0.5, 0.5, 0.3345], ["Ni", "4i", 0, 0.5, 0.1681]], "relaxed_in": "r²SCAN", "starting_structure": "a calculated one from the Alexandria database"}, "values": {"unscreened_plasma_energy_of_free_electrons_eV": 3.86, "least_unscreened_plasma_energy_over_polarisations_eV": 3.6, "polarisation_of_plasmon_and_onset": "none, as they are those of the mean ε", "lowest_plasmon_eV": 11.76, "interband_onset_eV": null, "reflectance_percent": {"450 nm": 62, "550 nm": 66, "633 nm": 57, "650 nm": 55}, "permittivity_at_633_nm": {"ε1": 8.6, "ε2": 30}, "dip_in_reflectance": {"wavelength_nm": 690, "reflectance_percent": 53}, "interband_ε2": {"0.5 eV": 84, "0.75 eV": 61, "1 eV": 43, "1.25 eV": 38, "1.5 eV": 24, "2 eV": 32, "3 eV": 22, "5 eV": 5.0}, "colour_CIELAB": {"L*": 84, "a*": -5, "b*": 1, "C*": 5}, "sunlight_absorbed_by_an_opaque_piece_percent": 35, "daylight_through_a_10_nm_film_percent": 12, "width_of_hyperbolic_range_eV": 0.0, "absorption_of_a_small_sphere_in_water_um2_per_um3": {"400 to 700 nm": 10, "700 to 1350 nm": 4.8}, "mean_interband_ε2_from_800_to_2500_nm": 48}, "ground_state": {"method": "r²SCAN", "program": "dft", "energy_above_hull_meV_per_atom": 24, "magnetic_order": "ferromagnetic"}, "notes_on_the_results": {"notes": ["The free electrons' plasma energy is 3.86 eV (4.0 across c and 3.6 along c). The mean ε₁ first rises through zero at 1.69 eV, but with an ε₂ of 21 that is too damped to count as a plasmon. The lowest zero that is sharp, or has little loss, is the plasmon at 11.76 eV.", "Up to 8 eV, the mean ε₂ of the transitions between bands has local peaks of 38 at 2.1 eV and 8.8 at 5.4 eV. It is already over 1 at 0.3 eV, the lowest energy that is looked at, so no onset is given. A clear window, in which it stays under 1 just above the plasmon, is looked for only where the plasmon lies under 5 eV.", "Between 0.5 and 5 eV, a small sphere of it in water absorbs with its most prominent peak at 4.93 eV, where its cross-section for each volume is 104 μm² per μm³ and ε is −3.0 + 5.0i. The sphere's plasmon needs ε₁ near −3.5 and a small ε₂."]}, "run_times": {"this_property": ["r²SCAN single point with independent-particle optics (12 atoms, 726 k-points, 363-point k-mesh for the optics, 215 bands, k·p interpolation between the k-points, spin-polarised): 99 s on 16 vCPUs (AMD EPYC)."]}}